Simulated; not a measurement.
{"material": "amorphous SiO₂/largely crystalline HfO₂ with an oxide layer of 75% Sc and 25% Zr", "family": "dipole layers between amorphous silica and largely crystalline hafnia", "design": {"dopant": "Sc", "codopant": "Zr", "share": 25}, "added_cations_1e14_per_cm2": {"Sc": 5.44, "Zr": 1.81}, "method": "Learned potentials made this structure. NEP89 quenched the two films, and PET-MAD relaxed them, and then, with every mass set to 25 u, melted the middle of the stack at 5000 K, held it at 3200 K for 4.5 ps, cooled it to 1400 K in 9 ps and then to 100 K, and relaxed it. r²SCAN at 500 eV (PAW, Γ point, dipole correction) then relaxed it for up to 12 steps, towards 0.12 eV/Å. Atoms tagged 0 stayed where the potentials put them, and those tagged 2 moved as one body. The undoped stacks' and crystalline oxides' values were calculated beforehand in the DFT code, with the same PAW files. A threshold shift is the vacuum step of a blank, which is the same stack with a layer of HfO₂, less this stack's.", "check_against_measurements": "This method missed its check: for six elements, differences between mean shifts were 0.32 V off, where 0.25 was allowed and predicting no change gives 0.44. That supports a large change's direction, and not its size. The other quantities are unchecked. Measured with Sc alone, in other stacks: −0.05 V for a whole film of its oxide, with fixed charge taken out (Adachi et al., ECS Transactions 11(4), 157, 2007). No measured shift was compared for Zr.", "limits": "There is no silicon channel, gate metal or fixed charge, and the layer was put at the interface by hand. The potentials have no explicit long-range electrostatics. PET-MAD's energies favour large dipoles more than r²SCAN's do, so it probably exaggerates differences between layers. The slab's free faces can set its gap. The melt's height is fixed by an assumed volume for each oxide, which the added thickness mostly repeats.", "note": "This is one small glass. Its step scatters from glass to glass by 0.6 to 1.2 V, depending on the layer, so only the mean of many is a prediction. A state's shares are as the DFT code divides it among the atoms, and another division would give other shares.", "zero_of_the_shifts": "The blank only adds HfO₂ to HfO₂, which should shift nothing, yet its vacuum step lies 0.26 ± 0.05 V from that of the stack with no layer, for an unknown cause. So the zero of these shifts is unsure by about that much, and those from the blank were mostly more negative than the measured ones. This layer's mean shift is negative from the blank and positive from the stack with no layer, so the calculation doesn't show which way it moves a threshold.", "threshold_shift_of_all_cells_V": {"mean": -0.124, "standard_error": 0.065, "cells": 127, "mean_from_the_stack_with_no_layer": 0.14}, "r2SCAN": {"vacuum_step_hafnia_less_silica_eV": -1.953, "slab_gap_eV": 4.23, "highest_filled_state_shares": {"Si": 0.03, "O": 0.95, "Hf": 0.0, "Sc": 0.02, "Zr": 0.0}, "lowest_empty_state_shares": {"Si": 0.01, "O": 0.29, "Hf": 0.17, "Sc": 0.47, "Zr": 0.06}, "threshold_shift_V": 0.17, "largest_force_left_eV_per_angstrom": 0.117, "dopants": {"Sc": {"effective_coordination_number": 5.11, "oxygen_bond_angstrom": 2.109, "share_of_its_oxygens_on_Si": 0.32, "share_of_its_oxygens_on_Hf": 0.72}, "Zr": {"effective_coordination_number": 4.9, "oxygen_bond_angstrom": 2.039, "share_of_its_oxygens_on_Si": 0.3, "share_of_its_oxygens_on_Hf": 0.5}}, "Si_O_Si_bridges": 43, "oxygens_on_one_Si": 10, "O_O_bonds": 0}, "structure_from_the_learned_potentials": {"cell_angstrom": [10.5, 10.5, 29.0], "elements": "Si Si Si O O Si O Si O O O O O Si O Si O Si O O O Si O O Si O O O O O Si Si Si O Si Si O Si O O O O Si O Si O O O O O Si Si O O O Si Si O O O Si O O Si O O O O O O O O O O Hf O Hf Hf Hf O O Hf O O O O O O Hf Hf O Hf Hf O O Hf Hf O O Hf Hf Hf O O O Hf O Hf O Hf Hf O O O O O Hf O O Hf O O O O O O O O O O Hf O O O O O Hf O O Hf O O O Hf O O Sc Sc O O O Sc Sc O O Sc O Zr O Sc O O O Zr O", "tags": "011111111000010101011101111100100011001111100111110000000001000010010111211122221121122112212122121221212111221211121122111121211211222121222221111111111111111111111", "positions_angstrom": [[6.223, 4.49, 6.611], [6.538, 4.601, 9.694], [8.834, 3.392, 11.419], [1.758, 3.881, 13.855], [7.922, 0.076, 16.318], [1.248, 5.703, 10.436], [1.093, 5.033, 8.994], [9.725, 7.101, 11.958], [1.934, 4.568, 11.34], [4.187, 0.811, 5.96], [7.568, 8.087, 6.062], [6.368, 3.982, 8.139], [7.666, 4.291, 5.863], [5.255, 5.329, 12.109], [9.73, 7.758, 7.543], [4.489, 1.285, 12.079], [4.166, 2.169, 8.154], [7.462, 1.496, 13.278], [9.373, 4.705, 7.797], [9.251, 4.323, 12.661], [2.132, 8.763, 13.938], [2.347, 10.053, 12.891], [4.89, 8.663, 6.415], [10.208, 6.0, 10.875], [8.071, 9.599, 14.99], [7.125, 6.119, 9.974], [8.139, 7.302, 12.055], [6.666, 8.933, 10.613], [3.679, 10.112, 8.254], [10.27, 10.38, 7.27], [6.929, 9.41, 9.067], [9.988, 9.17, 8.284], [6.169, 7.696, 6.871], [6.127, 0.39, 8.436], [6.856, 7.345, 11.059], [2.762, 4.006, 12.591], [9.416, 6.224, 5.513], [9.2, 7.764, 6.008], [9.962, 3.287, 10.224], [9.384, 8.698, 15.14], [3.855, 5.153, 12.896], [10.342, 8.478, 11.316], [1.237, 8.614, 10.474], [8.571, 9.499, 8.961], [10.389, 3.931, 8.81], [5.169, 4.612, 10.615], [8.516, 1.976, 12.166], [7.529, 3.626, 10.488], [1.996, 7.161, 10.469], [8.062, 0.053, 13.695], [9.216, 4.729, 6.167], [3.746, 9.859, 6.634], [6.428, 7.874, 8.494], [5.076, 3.48, 6.005], [2.205, 9.547, 6.093], [0.645, 10.102, 5.937], [0.906, 2.618, 6.268], [0.977, 9.071, 8.905], [0.717, 1.18, 5.465], [3.533, 2.581, 12.351], [3.995, 2.358, 6.534], [5.842, 6.102, 6.572], [2.51, 2.918, 6.142], [4.596, 0.791, 8.917], [4.491, 0.978, 10.493], [0.59, 2.769, 7.888], [10.373, 3.712, 5.591], [2.003, 9.75, 11.337], [10.183, 8.895, 5.242], [5.522, 6.926, 11.875], [5.974, 1.495, 12.643], [6.395, 4.734, 13.065], [9.73, 4.714, 21.936], [7.808, 0.743, 20.029], [6.339, 2.138, 19.49], [0.971, 6.431, 20.004], [0.981, 0.579, 22.229], [6.23, 8.488, 23.326], [2.726, 3.241, 23.328], [6.23, 9.962, 21.936], [4.487, 0.915, 20.154], [9.891, 2.392, 19.608], [6.23, 1.989, 21.743], [1.162, 3.502, 19.537], [4.487, 6.017, 20.155], [4.478, 1.945, 23.701], [0.98, 1.95, 23.701], [7.12, 2.7, 17.55], [4.182, 10.044, 18.609], [9.73, 3.243, 23.328], [2.731, 9.964, 21.942], [9.576, 7.317, 19.643], [6.227, 3.24, 23.327], [10.361, 2.901, 15.257], [0.98, 7.198, 23.701], [9.733, 8.492, 23.33], [7.979, 9.94, 18.455], [2.73, 1.992, 21.742], [1.097, 0.852, 16.368], [4.48, 0.578, 22.227], [4.478, 5.826, 22.221], [0.595, 7.755, 15.085], [6.233, 7.238, 21.739], [2.83, 6.06, 17.971], [7.976, 1.945, 23.699], [0.888, 10.281, 18.088], [9.793, 3.506, 17.837], [2.758, 2.293, 19.652], [7.981, 7.195, 23.695], [0.979, 5.831, 22.225], [6.255, 7.105, 19.596], [0.976, 4.392, 23.754], [7.996, 5.982, 20.054], [2.42, 3.727, 16.904], [4.487, 3.261, 18.969], [4.478, 4.386, 23.749], [8.082, 4.698, 18.093], [8.218, 4.718, 15.944], [9.736, 1.994, 21.744], [2.731, 8.49, 23.328], [4.681, 8.432, 19.618], [2.757, 0.932, 18.212], [1.374, 8.857, 16.572], [2.293, 9.044, 19.048], [7.978, 4.387, 23.75], [8.018, 3.354, 19.774], [9.732, 9.964, 21.941], [7.835, 8.509, 19.907], [9.555, 0.978, 18.135], [6.229, 4.712, 21.936], [2.86, 7.207, 19.643], [1.735, 0.724, 13.823], [4.481, 7.193, 23.694], [2.729, 7.241, 21.741], [9.741, 7.244, 21.742], [6.706, 8.232, 17.754], [7.979, 5.826, 22.223], [9.843, 8.971, 18.487], [2.727, 4.714, 21.939], [7.98, 0.576, 22.228], [4.482, 9.635, 23.753], [7.979, 9.636, 23.753], [0.982, 9.64, 23.758], [4.301, 4.708, 17.435], [4.182, 9.226, 16.659], [0.919, 0.907, 20.028], [5.726, 1.663, 16.187], [10.143, 4.688, 14.369], [6.746, 8.665, 14.833], [7.257, 2.302, 14.732], [5.108, 6.024, 15.848], [2.619, 10.121, 15.553], [0.939, 5.022, 17.741], [10.386, 6.737, 13.398], [5.09, 3.509, 16.024], [8.928, 2.182, 16.414], [5.956, 0.53, 18.092], [1.922, 2.438, 15.365], [3.936, 10.448, 12.832], [6.495, 4.509, 14.973], [3.77, 1.315, 15.598], [0.629, 5.917, 15.839], [9.607, 6.074, 18.089], [5.592, 7.894, 16.173], [6.168, 5.506, 18.195]]}, "structure_after_r2SCAN": {"cell_angstrom": [10.5, 10.5, 29.0], "elements": "Si Si Si O O Si O Si O O O O O Si O Si O Si O O O Si O O Si O O O O O Si Si Si O Si Si O Si O O O O Si O Si O O O O O Si Si O O O Si Si O O O Si O O Si O O O O O O O O O O Hf O Hf Hf Hf O O Hf O O O O O O Hf Hf O Hf Hf O O Hf Hf O O Hf Hf Hf O O O Hf O Hf O Hf Hf O O O O O Hf O O Hf O O O O O O O O O O Hf O O O O O Hf O O Hf O O O Hf O O Sc Sc O O O Sc Sc O O Sc O Zr O Sc O O O Zr O", "tags": "011111111000010101011101111100100011001111100111110000000001000010010111211122221121122112212122121221212111221211121122111121211211222121222221111111111111111111111", "positions_angstrom": [[6.223, 4.49, 6.611], [6.532, 4.591, 9.68], [8.811, 3.337, 11.375], [1.754, 3.825, 13.77], [7.908, -0.096, 16.162], [1.29, 5.671, 10.386], [1.116, 5.012, 8.948], [9.759, 7.056, 11.904], [1.983, 4.517, 11.266], [4.187, 0.811, 5.96], [7.568, 8.087, 6.062], [6.368, 3.982, 8.139], [7.666, 4.291, 5.863], [5.248, 5.322, 12.063], [9.73, 7.758, 7.543], [4.515, 1.249, 12.066], [4.166, 2.169, 8.154], [7.516, 1.375, 13.175], [9.373, 4.705, 7.797], [9.212, 4.26, 12.622], [2.195, 8.674, 13.823], [2.403, 9.978, 12.802], [4.89, 8.663, 6.415], [10.245, 5.96, 10.823], [8.131, 9.438, 14.838], [7.141, 6.099, 9.961], [8.179, 7.279, 12.012], [6.678, 8.924, 10.611], [3.679, 10.112, 8.254], [10.27, 10.38, 7.27], [6.93, 9.41, 9.064], [9.988, 9.17, 8.284], [6.169, 7.696, 6.871], [6.127, 0.39, 8.436], [6.876, 7.332, 11.04], [2.788, 3.981, 12.54], [9.416, 6.224, 5.513], [9.2, 7.764, 6.008], [9.954, 3.271, 10.204], [9.515, 8.653, 15.009], [3.852, 5.151, 12.864], [10.405, 8.44, 11.316], [1.274, 8.575, 10.437], [8.571, 9.499, 8.961], [10.389, 3.931, 8.81], [5.142, 4.628, 10.566], [8.558, 1.881, 12.072], [7.493, 3.58, 10.472], [2.036, 7.126, 10.422], [8.053, -0.104, 13.544], [9.216, 4.729, 6.167], [3.746, 9.859, 6.634], [6.428, 7.874, 8.494], [5.076, 3.48, 6.005], [2.205, 9.547, 6.093], [0.645, 10.102, 5.937], [0.906, 2.618, 6.268], [0.977, 9.071, 8.905], [0.717, 1.18, 5.465], [3.587, 2.557, 12.376], [3.995, 2.358, 6.534], [5.842, 6.102, 6.572], [2.51, 2.918, 6.142], [4.596, 0.791, 8.917], [4.475, 0.971, 10.486], [0.59, 2.769, 7.888], [10.373, 3.712, 5.591], [2.081, 9.712, 11.25], [10.183, 8.895, 5.242], [5.546, 6.916, 11.87], [6.014, 1.438, 12.59], [6.392, 4.665, 12.966], [9.776, 4.599, 21.777], [7.882, 0.619, 19.876], [6.393, 2.006, 19.335], [1.016, 6.284, 19.86], [1.027, 0.464, 22.07], [6.276, 8.372, 23.167], [2.772, 3.126, 23.169], [6.276, 9.846, 21.777], [4.529, 0.77, 20.0], [9.92, 2.233, 19.448], [6.275, 1.874, 21.584], [1.21, 3.338, 19.378], [4.533, 5.873, 20.003], [4.524, 1.829, 23.542], [1.026, 1.834, 23.542], [7.185, 2.542, 17.413], [4.239, 9.89, 18.469], [9.776, 3.128, 23.169], [2.777, 9.849, 21.783], [9.628, 7.176, 19.482], [6.273, 3.125, 23.168], [10.396, 2.778, 15.136], [1.026, 7.082, 23.542], [9.779, 8.377, 23.171], [8.021, 9.788, 18.31], [2.776, 1.876, 21.584], [1.15, 0.716, 16.239], [4.525, 0.462, 22.068], [4.523, 5.711, 22.062], [0.687, 7.638, 14.972], [6.279, 7.123, 21.58], [2.874, 5.906, 17.828], [8.022, 1.83, 23.54], [0.938, 10.131, 17.94], [9.834, 3.353, 17.698], [2.808, 2.138, 19.479], [8.027, 7.079, 23.536], [1.025, 5.716, 22.066], [6.3, 6.951, 19.436], [1.022, 4.276, 23.595], [8.045, 5.854, 19.903], [2.475, 3.566, 16.755], [4.542, 3.102, 18.808], [4.524, 4.27, 23.59], [8.132, 4.56, 17.951], [8.28, 4.596, 15.825], [9.782, 1.878, 21.585], [2.776, 8.375, 23.169], [4.728, 8.274, 19.46], [2.815, 0.763, 18.052], [1.495, 8.723, 16.454], [2.348, 8.902, 18.918], [8.024, 4.272, 23.591], [8.062, 3.224, 19.638], [9.778, 9.849, 21.782], [7.881, 8.375, 19.754], [9.594, 0.818, 17.968], [6.275, 4.596, 21.777], [2.905, 7.06, 19.484], [1.765, 0.654, 13.705], [4.527, 7.077, 23.536], [2.774, 7.126, 21.582], [9.786, 7.128, 21.583], [6.759, 8.065, 17.606], [8.024, 5.711, 22.064], [9.891, 8.819, 18.326], [2.772, 4.598, 21.78], [8.025, 0.461, 22.069], [4.528, 9.519, 23.594], [8.024, 9.521, 23.594], [1.028, 9.524, 23.599], [4.338, 4.546, 17.264], [4.3, 9.105, 16.506], [0.964, 0.762, 19.871], [5.783, 1.484, 16.062], [10.17, 4.594, 14.298], [6.895, 8.392, 14.691], [7.353, 2.164, 14.636], [5.143, 5.852, 15.719], [2.729, 9.996, 15.445], [0.996, 4.866, 17.604], [10.426, 6.64, 13.327], [5.176, 3.34, 15.895], [8.973, 2.029, 16.28], [6.014, 0.382, 17.961], [1.937, 2.284, 15.196], [3.989, 10.391, 12.804], [6.567, 4.343, 14.849], [3.833, 1.19, 15.483], [0.693, 5.805, 15.739], [9.661, 5.922, 17.953], [5.665, 7.717, 16.012], [6.215, 5.352, 18.05]]}, "run_times": ["melt and quench of 2 cells with the learned potential PET-MAD, 64 runs (165 atoms): 1,986 to 4,777 s each on 4 vCPUs (AMD EPYC, Intel Xeon).", "r²SCAN relaxation, 128 runs (165 atoms): 116 to 967 s each on 16 vCPUs (AMD EPYC, Intel Xeon).", "HSE06 single point, 4 runs (165 atoms): 430 to 681 s each on 16 vCPUs (AMD EPYC)."]}